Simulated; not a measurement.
{"material": "amorphous Zn₅₃Sn₂₆Ga₂₁ oxide", "family": "amorphous oxide semiconductors", "design": {"base": "Zn", "second": "Ga", "second_percent": 21, "third": "Sn", "third_percent": 26, "fourth": null, "fourth_percent": 0}, "nominal_atomic_percent": {"Ga": 8.88, "O": 57.72, "Sn": 10.99, "Zn": 22.41}, "method": "One cell of this glass, which learned potentials quenched from the melt and DFT then relaxed. One cell's values scatter about the glass's. Springs kept the hot anions from pairing. So fast a quench leaves more disorder than a real glass has, and the composition may really crystallise or unmix. VASP then calculated the cells in r²SCAN+rVV10 at one k-point, without spin. A cell counts as relaxed if no force is over 0.15 eV/Å. A learned potential proposes how the ions follow a strain or a field, and directions in which it slides are pinned. That can leave one cell's modulus a fifth too high. The moduli are Voigt's averages, an upper bound. Neighbours are counted within 1.32 times the cation's usual distance to its three nearest anions, and their means are over the cations. The mean bond length averages each kind of bond's median. The formation energy is from the elements' crystals and molecules, whose runs had their own cutoff and k-meshes, with no correction. The electrons' responses are plain r²SCAN's. The spectrum is of independent electrons on a finer mesh, with the empty bands raised by HSE06's shift. Tauc's line is fitted where α is 30,000 to 200,000 per cm, and no gap is given where it ends well below the cells' lowest transitions. The index is at 633 nm, from ε∞ in a finite field, with that spectrum's dispersion.", "check_against_measurements": {"summary": "Against measurements on dense films and bulk glasses of oxides and oxynitrides, this method's mean error, and its root-mean-square error in a change, were: density 1% low and 5% (45 cases); Young's modulus 18% low and 21% (29 cases); index 1% high and 3% (34 cases); dielectric constant κ 3% low and 37% (76 cases); Tauc gap 13% low and 23% (31 cases, and 1 with no value). Over amorphous materials of all sorts, they were 1% high and 2% for 50 bond lengths, and 1% high and 13% for 53 coordination numbers. No formation energy or thermal conductivity was compared.", "properties": {"density": {"bar": "met", "least_change_taken_as_resolved": "12%"}, "Young's modulus": {"bar": "missed, with an error in a change of 21% (23% among films), against a bar of 11% and 64% for predicting no change", "least_change_taken_as_resolved": "26%"}, "refractive index": {"bar": "missed, with an error in a change of 4.1% among films, against a bar of 3.5% and 19% for predicting no change", "least_change_taken_as_resolved": "7%"}, "dielectric constant κ": {"bar": "missed, with an error in a change of 37% (45% among films), against a bar of 15% and 90% for predicting no change", "least_change_taken_as_resolved": "57%"}, "mean bond length": {"bar": "missed, with an error in a change of 2.7% among films, against a bar of 2% and 22% for predicting no change", "least_change_taken_as_resolved": "4%"}, "mean coordination number": {"bar": "missed, with an error in a change of 13% (15% among films), against a bar of 10% and 69% for predicting no change", "least_change_taken_as_resolved": "17%"}}}, "atoms_in_the_cell": {"Ga": 8, "O": 56, "Sn": 11, "Zn": 22}, "density_g_per_cm3": 5.871, "youngs_modulus_gpa": 112.973, "mean_coordination": 4.659, "mean_bond_length_angstrom": 1.993, "formation_energy_ev_per_atom": -1.72, "bulk_modulus_gpa": 111.441, "shear_modulus_gpa": 42.438, "failures": [], "structure_from_the_learned_potential": {"cubic_cell_side_angstrom": 10.612, "positions_angstrom": {"Ga": [[9.522, 7.393, 6.714], [0.951, 0.246, 2.736], [1.78, 3.113, 3.005], [0.897, 9.994, 8.928], [5.68, 5.223, 3.002], [8.076, 5.996, 0.748], [1.539, 5.799, 6.616], [10.32, 2.891, 7.795]], "O": [[6.733, 1.952, 8.089], [1.436, 0.999, 9.52], [8.302, 0.85, 5.27], [5.664, 0.243, 3.137], [3.105, 3.033, 9.962], [2.263, 9.6, 7.598], [1.288, 2.495, 1.339], [3.299, 2.694, 3.981], [9.315, 7.351, 8.522], [7.859, 7.614, 5.989], [0.095, 1.505, 6.656], [2.54, 10.529, 1.783], [5.806, 2.557, 5.174], [1.256, 4.845, 3.336], [6.685, 6.614, 1.94], [9.003, 3.64, 4.248], [9.684, 10.306, 9.078], [9.342, 6.847, 3.47], [4.607, 7.467, 7.232], [6.319, 4.702, 7.163], [4.253, 2.236, 1.401], [10.439, 5.983, 5.99], [8.094, 9.045, 2.892], [3.971, 8.072, 10.379], [7.602, 10.049, 7.372], [4.366, 5.285, 1.549], [2.918, 10.348, 4.841], [3.323, 2.13, 7.057], [3.768, 7.987, 2.631], [1.139, 7.361, 2.053], [1.284, 8.587, 10.081], [0.799, 5.24, 10.514], [3.211, 4.955, 6.536], [6.282, 3.528, 2.561], [4.336, 0.386, 9.723], [5.677, 8.279, 4.783], [8.416, 1.522, 1.571], [7.328, 5.484, 9.753], [4.272, 5.444, 4.196], [1.077, 4.118, 7.778], [2.238, 7.23, 5.298], [10.455, 8.985, 6.54], [6.497, 8.086, 8.808], [1.617, 6.801, 8.15], [9.414, 2.75, 9.466], [9.355, 7.379, 0.583], [9.166, 4.626, 1.416], [5.145, 10.414, 6.608], [8.815, 3.799, 7.156], [7.032, 10.173, 0.033], [6.917, 5.592, 4.38], [0.86, 1.703, 3.921], [10.39, 10.199, 1.451], [6.428, 3.035, 10.332], [4.373, 5.02, 9.16], [0.491, 9.431, 3.869]], "Sn": [[6.232, 8.664, 6.828], [5.074, 2.1, 3.266], [1.579, 9.107, 5.598], [3.012, 3.784, 8.151], [4.724, 3.894, 0.226], [2.791, 1.271, 0.307], [6.669, 1.088, 6.327], [7.436, 7.476, 3.957], [0.249, 6.924, 9.673], [9.998, 8.429, 2.35], [7.506, 3.737, 8.698]], "Zn": [[9.38, 0.782, 0.087], [10.564, 3.479, 0.218], [8.259, 3.187, 2.449], [4.251, 6.888, 5.449], [9.401, 0.005, 6.865], [8.206, 9.015, 9.227], [2.428, 1.574, 5.425], [9.775, 2.012, 4.912], [0.314, 5.608, 1.751], [7.715, 4.373, 5.648], [4.375, 9.497, 3.725], [4.847, 7.158, 1.213], [3.153, 7.883, 8.579], [7.335, 0.01, 2.048], [2.465, 8.611, 1.138], [4.862, 4.199, 5.761], [10.073, 5.224, 4.252], [2.582, 6.498, 3.338], [6.245, 1.161, 9.854], [3.688, 0.393, 7.844], [5.417, 9.263, 10.067], [5.804, 6.193, 8.46]]}}, "structure_relaxed_by_dft": {"cubic_cell_side_angstrom": 10.589, "positions_angstrom": {"Ga": [[9.495, 7.364, 6.697], [0.949, 0.268, 2.722], [1.796, 3.111, 3.011], [0.899, 9.978, 8.886], [5.664, 5.217, 2.996], [8.063, 5.994, 0.742], [1.528, 5.785, 6.588], [10.31, 2.851, 7.792]], "O": [[6.698, 1.936, 8.075], [1.414, 1.015, 9.499], [8.3, 0.825, 5.25], [5.66, 0.242, 3.134], [3.09, 3.035, 9.95], [2.268, 9.59, 7.568], [1.275, 2.475, 1.349], [3.305, 2.692, 4.013], [9.28, 7.305, 8.508], [7.834, 7.605, 5.975], [0.146, 1.477, 6.632], [2.543, 10.505, 1.78], [5.841, 2.562, 5.156], [1.257, 4.843, 3.334], [6.665, 6.609, 1.925], [8.971, 3.621, 4.233], [9.66, 10.281, 9.03], [9.32, 6.843, 3.469], [4.586, 7.459, 7.211], [6.297, 4.676, 7.156], [4.224, 2.241, 1.418], [10.399, 5.946, 5.968], [8.077, 9.036, 2.89], [3.951, 8.056, 10.351], [7.578, 10.022, 7.357], [4.331, 5.281, 1.549], [2.905, 10.344, 4.824], [3.343, 2.155, 7.048], [3.768, 7.971, 2.623], [1.139, 7.353, 2.047], [1.28, 8.578, 10.06], [0.808, 5.224, 10.482], [3.208, 4.955, 6.525], [6.265, 3.524, 2.537], [4.325, 0.388, 9.709], [5.664, 8.268, 4.768], [8.395, 1.53, 1.549], [7.323, 5.46, 9.727], [4.252, 5.423, 4.187], [1.068, 4.106, 7.754], [2.23, 7.21, 5.28], [10.444, 8.954, 6.538], [6.477, 8.062, 8.792], [1.612, 6.788, 8.128], [9.391, 2.717, 9.459], [9.328, 7.394, 0.573], [9.162, 4.626, 1.415], [5.127, 10.393, 6.579], [8.793, 3.735, 7.13], [7.023, 10.136, 0.037], [6.906, 5.583, 4.369], [0.86, 1.713, 3.926], [10.359, 10.19, 1.437], [6.408, 3.026, 10.313], [4.363, 5.025, 9.155], [0.484, 9.421, 3.859]], "Sn": [[6.211, 8.644, 6.812], [5.065, 2.097, 3.268], [1.581, 9.086, 5.575], [3.001, 3.8, 8.149], [4.712, 3.888, 0.238], [2.782, 1.269, 0.304], [6.665, 1.077, 6.31], [7.417, 7.468, 3.95], [0.254, 6.915, 9.651], [9.978, 8.422, 2.348], [7.483, 3.717, 8.673]], "Zn": [[9.376, 0.798, 0.062], [10.537, 3.47, 0.23], [8.239, 3.186, 2.435], [4.242, 6.859, 5.439], [9.383, 10.576, 6.844], [8.194, 8.976, 9.231], [2.371, 1.576, 5.459], [9.757, 2.008, 4.907], [0.337, 5.598, 1.743], [7.674, 4.336, 5.633], [4.356, 9.485, 3.719], [4.838, 7.144, 1.196], [3.152, 7.866, 8.551], [7.333, 0.016, 2.045], [2.466, 8.598, 1.134], [4.821, 4.152, 5.751], [10.036, 5.204, 4.223], [2.585, 6.482, 3.324], [6.242, 1.153, 9.847], [3.694, 0.404, 7.821], [5.402, 9.242, 10.044], [5.794, 6.185, 8.446]]}}, "run_times": ["melt and quench on the learned potential PET-MAD-S 1.6 (with VASP's single points, to correct its pressure), 6 runs (97 to 104 atoms): 2,046 to 7,841 s each on 16 vCPUs (AMD EPYC, Intel Xeon).", "r²SCAN+rVV10 relaxation in VASP, 6 runs (97 to 104 atoms): 1,111 to 5,634 s each on 16 vCPUs (AMD EPYC, Intel Xeon).", "r²SCAN response to a field in VASP, 4 runs (97 to 104 atoms): 2,583 to 4,957 s each on 16 vCPUs (AMD EPYC).", "r²SCAN+rVV10 force constants in VASP, 4 runs (97 to 104 atoms): 1,526 to 16,869 s each on 16 vCPUs (AMD EPYC, Intel Xeon).", "r²SCAN+rVV10 elastic constants in VASP, 6 runs (97 to 104 atoms): 2,370 to 7,280 s each on 16 vCPUs (AMD EPYC, Intel Xeon).", "HSE06 levels in VASP, 4 runs (97 to 104 atoms): 288 to 596 s each on 16 vCPUs (AMD EPYC).", "r²SCAN optical spectrum in VASP, 4 runs (97 to 104 atoms): 1,158 to 2,567 s each on 16 vCPUs (AMD EPYC, Intel Xeon)."]}